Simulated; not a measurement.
{"series": "A film of a polar (Pca2₁) fluorite-type crystal (001), 8 cation planes thick, at the polar bulk's lattice, between B-ended ZrB₂(0001) electrodes", "what_changes": "the film", "about": "These values are gathered from the members' own records, and the series may have further members that aren't given here. A pair of members is compared in the methods that have both. The methods disagree on it if two put it in opposite orders, each by more than any stated margin, and it's otherwise too close to tell if one is within that margin. Signs are counted likewise. A percentage is null where the mean size is within the margin. Agreement between methods doesn't show that they're right.", "quantities": [{"quantity": "the electron barrier at the top electrode, with the polarisation pointing towards it, with HSE06's band edges, in eV", "methods_and_checks": ["Each is a shorted, periodic stack at 0 K, relaxed in r²SCAN+rVV10 in VASP from one domain, with interfaces that the learned potential PET-MAD proposed. The other methods are single points on that structure. The electrodes are strained onto the film, by amounts and in cells that can differ between members. An alloy is one ordered arrangement. A stack with an electrode of pure Fe, Co or Ni has collinear spin, and any other has no spin, even if it's magnetic. A barrier is the distance from the Fermi level to the film's band edge, extrapolated to its outermost cations along the straight line of the electrostatic potential at its middle's atoms, whose slope is the field. In a polar (001) fluorite that line is fitted with a tail from each face, which falls to 31% a plane, so its field is the one that the middle would have without the faces' distortions. The values with HSE06's edges are r²SCAN+rVV10's, moved by HSE06's shift of the edge in the film's bulk, so for one bulk their changes are r²SCAN+rVV10's own. These ideal interfaces miss our marks against measured ones, which are rough, oxidised and full of defects. Our 52 barriers with HSE06's edges are a mean of 0.6 eV (28%) off, counting three that we couldn't calculate as wholly wrong, and their changes between electrodes 0.47 eV (94%), with 71% of signs right. In GaN the Fermi level always came out too near the valence band, by up to 1.2 eV. In our own tests, HSE06 in the whole stack differed from its edges alone by a mean of 0.15 eV, and by up to 0.7 (25%). An electrode twice as thick moved two stacks' barriers by up to 0.07 eV (3%), and Quantum ESPRESSO matched VASP's PBEsol barriers to a mean of 0.01 eV (under 1%). Faces of nearly the same energy can have very different barriers, and the search can miss a lower one. Between HfO₂, Hf₀.₅Zr₀.₅O₂ and ZrO₂ on one electrode, beyond the usual shift between those films, 30% of the barriers differed by over 0.25 eV (14% of their mean), and the worst by 2.5 eV, which can reverse the change on switching. So such a difference may come from the face that was found, and not from the film or electrode."], "members": [{"member": "HfO₂", "note": "Its cell has 79 Å², with an electrode strained by up to 5%. The film is reconstructed at the face that the polarisation points towards, which can move a barrier by several tenths of an eV.", "HSE06's edges on r²SCAN+rVV10's line-up": 3.89}, {"member": "Hf₀.₅Zr₀.₅O₂", "note": "Its cell has 79 Å², with an electrode strained by up to 5%. The film is reconstructed at the face that the polarisation points towards, which can move a barrier by several tenths of an eV.", "HSE06's edges on r²SCAN+rVV10's line-up": 3.06}, {"member": "ZrO₂", "note": "Its cell has 80 Å², with an electrode strained by up to 4%. The film is reconstructed at the face that the polarisation points towards, which can move a barrier by several tenths of an eV.", "HSE06's edges on r²SCAN+rVV10's line-up": 2.49}]}, {"quantity": "the electron barrier at the top electrode, with the polarisation pointing towards it, in eV", "methods_and_checks": ["Each is a shorted, periodic stack at 0 K, relaxed in r²SCAN+rVV10 in VASP from one domain, with interfaces that the learned potential PET-MAD proposed. The other methods are single points on that structure. The electrodes are strained onto the film, by amounts and in cells that can differ between members. An alloy is one ordered arrangement. A stack with an electrode of pure Fe, Co or Ni has collinear spin, and any other has no spin, even if it's magnetic. A barrier is the distance from the Fermi level to the film's band edge, extrapolated to its outermost cations along the straight line of the electrostatic potential at its middle's atoms, whose slope is the field. In a polar (001) fluorite that line is fitted with a tail from each face, which falls to 31% a plane, so its field is the one that the middle would have without the faces' distortions. These ideal interfaces miss our marks against measured ones, which are rough, oxidised and full of defects. Our 52 barriers with HSE06's edges are a mean of 0.6 eV (28%) off, counting three that we couldn't calculate as wholly wrong, and their changes between electrodes 0.47 eV (94%), with 71% of signs right. In GaN the Fermi level always came out too near the valence band, by up to 1.2 eV. In our own tests, HSE06 in the whole stack differed from its edges alone by a mean of 0.15 eV, and by up to 0.7 (25%). An electrode twice as thick moved two stacks' barriers by up to 0.07 eV (3%), and Quantum ESPRESSO matched VASP's PBEsol barriers to a mean of 0.01 eV (under 1%). Faces of nearly the same energy can have very different barriers, and the search can miss a lower one. Between HfO₂, Hf₀.₅Zr₀.₅O₂ and ZrO₂ on one electrode, beyond the usual shift between those films, 30% of the barriers differed by over 0.25 eV (14% of their mean), and the worst by 2.5 eV, which can reverse the change on switching. So such a difference may come from the face that was found, and not from the film or electrode."], "members": [{"member": "HfO₂", "note": "Its cell has 79 Å², with an electrode strained by up to 5%. The film is reconstructed at the face that the polarisation points towards, which can move a barrier by several tenths of an eV.", "r²SCAN+rVV10": 3.47, "PBEsol": 3.12, "LDA": 3.02, "RPBE": 3.28, "TASK": 4.08}, {"member": "Hf₀.₅Zr₀.₅O₂", "note": "Its cell has 79 Å², with an electrode strained by up to 5%. The film is reconstructed at the face that the polarisation points towards, which can move a barrier by several tenths of an eV.", "r²SCAN+rVV10": 2.64, "PBEsol": 2.34, "LDA": 2.29, "RPBE": 2.43, "TASK": 3.09}, {"member": "ZrO₂", "note": "Its cell has 80 Å², with an electrode strained by up to 4%. The film is reconstructed at the face that the polarisation points towards, which can move a barrier by several tenths of an eV.", "r²SCAN+rVV10": 2.08, "PBEsol": 1.82, "LDA": 1.78, "RPBE": 1.89, "TASK": 2.46}], "agreement": {"margin": 0.05, "all methods": {"on_each_member's_sign": {"agree": 3, "disagree": 0}, "on_each_pair's_order": {"agree": 3, "disagree": 0}}, "PBEsol against r²SCAN+rVV10": {"on_each_member's_sign": {"agree": 3, "disagree": 0}, "on_each_pair's_order": {"agree": 3, "disagree": 0}, "mean_difference": -0.303, "mean_absolute_difference_as_percent_of_the_mean_size": 11.1, "mean_absolute_difference_in_changes_between_members_as_percent_of_their_mean_size": 6.5}, "LDA against r²SCAN+rVV10": {"on_each_member's_sign": {"agree": 3, "disagree": 0}, "on_each_pair's_order": {"agree": 3, "disagree": 0}, "mean_difference": -0.367, "mean_absolute_difference_as_percent_of_the_mean_size": 13.4, "mean_absolute_difference_in_changes_between_members_as_percent_of_their_mean_size": 10.8}, "RPBE against r²SCAN+rVV10": {"on_each_member's_sign": {"agree": 3, "disagree": 0}, "on_each_pair's_order": {"agree": 3, "disagree": 0}, "mean_difference": -0.197, "mean_absolute_difference_as_percent_of_the_mean_size": 7.2, "mean_absolute_difference_in_changes_between_members_as_percent_of_their_mean_size": 1.4}, "TASK against r²SCAN+rVV10": {"on_each_member's_sign": {"agree": 3, "disagree": 0}, "on_each_pair's_order": {"agree": 3, "disagree": 0}, "mean_absolute_difference_as_percent_of_the_mean_size": 17.6, "mean_absolute_difference_in_changes_between_members_as_percent_of_their_mean_size": 16.5}}}, {"quantity": "the electron barrier at the top electrode, with the polarisation pointing away from it, with HSE06's band edges, in eV", "methods_and_checks": ["Each is a shorted, periodic stack at 0 K, relaxed in r²SCAN+rVV10 in VASP from one domain, with interfaces that the learned potential PET-MAD proposed. The other methods are single points on that structure. The electrodes are strained onto the film, by amounts and in cells that can differ between members. An alloy is one ordered arrangement. A stack with an electrode of pure Fe, Co or Ni has collinear spin, and any other has no spin, even if it's magnetic. A barrier is the distance from the Fermi level to the film's band edge, extrapolated to its outermost cations along the straight line of the electrostatic potential at its middle's atoms, whose slope is the field. In a polar (001) fluorite that line is fitted with a tail from each face, which falls to 31% a plane, so its field is the one that the middle would have without the faces' distortions. The values with HSE06's edges are r²SCAN+rVV10's, moved by HSE06's shift of the edge in the film's bulk, so for one bulk their changes are r²SCAN+rVV10's own. These ideal interfaces miss our marks against measured ones, which are rough, oxidised and full of defects. Our 52 barriers with HSE06's edges are a mean of 0.6 eV (28%) off, counting three that we couldn't calculate as wholly wrong, and their changes between electrodes 0.47 eV (94%), with 71% of signs right. In GaN the Fermi level always came out too near the valence band, by up to 1.2 eV. In our own tests, HSE06 in the whole stack differed from its edges alone by a mean of 0.15 eV, and by up to 0.7 (25%). An electrode twice as thick moved two stacks' barriers by up to 0.07 eV (3%), and Quantum ESPRESSO matched VASP's PBEsol barriers to a mean of 0.01 eV (under 1%). Faces of nearly the same energy can have very different barriers, and the search can miss a lower one. Between HfO₂, Hf₀.₅Zr₀.₅O₂ and ZrO₂ on one electrode, beyond the usual shift between those films, 30% of the barriers differed by over 0.25 eV (14% of their mean), and the worst by 2.5 eV, which can reverse the change on switching. So such a difference may come from the face that was found, and not from the film or electrode."], "members": [{"member": "HfO₂", "note": "Its cell has 79 Å², with an electrode strained by up to 5%. The film is reconstructed at the face that the polarisation points towards, which can move a barrier by several tenths of an eV."}, {"member": "Hf₀.₅Zr₀.₅O₂", "note": "Its cell has 79 Å², with an electrode strained by up to 5%. The film is reconstructed at the face that the polarisation points towards, which can move a barrier by several tenths of an eV.", "HSE06's edges on r²SCAN+rVV10's line-up": 2.27}, {"member": "ZrO₂", "note": "Its cell has 80 Å², with an electrode strained by up to 4%. The film is reconstructed at the face that the polarisation points towards, which can move a barrier by several tenths of an eV.", "HSE06's edges on r²SCAN+rVV10's line-up": 2.0}]}, {"quantity": "the electron barrier at the top electrode, with the polarisation pointing away from it, in eV", "methods_and_checks": ["Each is a shorted, periodic stack at 0 K, relaxed in r²SCAN+rVV10 in VASP from one domain, with interfaces that the learned potential PET-MAD proposed. The other methods are single points on that structure. The electrodes are strained onto the film, by amounts and in cells that can differ between members. An alloy is one ordered arrangement. A stack with an electrode of pure Fe, Co or Ni has collinear spin, and any other has no spin, even if it's magnetic. A barrier is the distance from the Fermi level to the film's band edge, extrapolated to its outermost cations along the straight line of the electrostatic potential at its middle's atoms, whose slope is the field. In a polar (001) fluorite that line is fitted with a tail from each face, which falls to 31% a plane, so its field is the one that the middle would have without the faces' distortions. These ideal interfaces miss our marks against measured ones, which are rough, oxidised and full of defects. Our 52 barriers with HSE06's edges are a mean of 0.6 eV (28%) off, counting three that we couldn't calculate as wholly wrong, and their changes between electrodes 0.47 eV (94%), with 71% of signs right. In GaN the Fermi level always came out too near the valence band, by up to 1.2 eV. In our own tests, HSE06 in the whole stack differed from its edges alone by a mean of 0.15 eV, and by up to 0.7 (25%). An electrode twice as thick moved two stacks' barriers by up to 0.07 eV (3%), and Quantum ESPRESSO matched VASP's PBEsol barriers to a mean of 0.01 eV (under 1%). Faces of nearly the same energy can have very different barriers, and the search can miss a lower one. Between HfO₂, Hf₀.₅Zr₀.₅O₂ and ZrO₂ on one electrode, beyond the usual shift between those films, 30% of the barriers differed by over 0.25 eV (14% of their mean), and the worst by 2.5 eV, which can reverse the change on switching. So such a difference may come from the face that was found, and not from the film or electrode."], "members": [{"member": "HfO₂", "note": "Its cell has 79 Å², with an electrode strained by up to 5%. The film is reconstructed at the face that the polarisation points towards, which can move a barrier by several tenths of an eV.", "r²SCAN+rVV10": 2.32, "PBEsol": 2.03, "LDA": 1.95, "RPBE": 2.16, "TASK": 2.85}, {"member": "Hf₀.₅Zr₀.₅O₂", "note": "Its cell has 79 Å², with an electrode strained by up to 5%. The film is reconstructed at the face that the polarisation points towards, which can move a barrier by several tenths of an eV.", "r²SCAN+rVV10": 1.84, "PBEsol": 1.59, "LDA": 1.53, "RPBE": 1.65, "TASK": 2.22}, {"member": "ZrO₂", "note": "Its cell has 80 Å², with an electrode strained by up to 4%. The film is reconstructed at the face that the polarisation points towards, which can move a barrier by several tenths of an eV.", "r²SCAN+rVV10": 1.6, "PBEsol": 1.36, "LDA": 1.32, "RPBE": 1.41, "TASK": 1.93}], "agreement": {"margin": 0.05, "all methods": {"on_each_member's_sign": {"agree": 3, "disagree": 0}, "on_each_pair's_order": {"agree": 3, "disagree": 0}}, "PBEsol against r²SCAN+rVV10": {"on_each_member's_sign": {"agree": 3, "disagree": 0}, "on_each_pair's_order": {"agree": 3, "disagree": 0}, "mean_difference": -0.26, "mean_absolute_difference_as_percent_of_the_mean_size": 13.5, "mean_absolute_difference_in_changes_between_members_as_percent_of_their_mean_size": 6.9}, "LDA against r²SCAN+rVV10": {"on_each_member's_sign": {"agree": 3, "disagree": 0}, "on_each_pair's_order": {"agree": 3, "disagree": 0}, "mean_difference": -0.32, "mean_absolute_difference_as_percent_of_the_mean_size": 16.7, "mean_absolute_difference_in_changes_between_members_as_percent_of_their_mean_size": 12.5}, "RPBE against r²SCAN+rVV10": {"on_each_member's_sign": {"agree": 3, "disagree": 0}, "on_each_pair's_order": {"agree": 3, "disagree": 0}, "mean_difference": -0.18, "mean_absolute_difference_as_percent_of_the_mean_size": 9.4, "mean_absolute_difference_in_changes_between_members_as_percent_of_their_mean_size": 4.2}, "TASK against r²SCAN+rVV10": {"on_each_member's_sign": {"agree": 3, "disagree": 0}, "on_each_pair's_order": {"agree": 3, "disagree": 0}, "mean_difference": 0.413, "mean_absolute_difference_as_percent_of_the_mean_size": 21.5, "mean_absolute_difference_in_changes_between_members_as_percent_of_their_mean_size": 27.8}}}, {"quantity": "the upward polarisation in the film's middle, as a share of the bulk's at the same strain, after relaxing from the upward state", "methods_and_checks": ["Each is a shorted, periodic stack at 0 K, relaxed in r²SCAN+rVV10 in VASP from one domain, with interfaces that the learned potential PET-MAD proposed. The other methods are single points on that structure. The electrodes are strained onto the film, by amounts and in cells that can differ between members. An alloy is one ordered arrangement. A stack with an electrode of pure Fe, Co or Ni has collinear spin, and any other has no spin, even if it's magnetic. The barriers' changes on switching also miss our mark. Eight are a mean of 0.7 eV (130%) from measured ones, which is worse than guessing no change. SrRuO₃'s screening length on BaTiO₃ is 2.1 and 3.4 times two measured ones. An electrode twice as thick moved two stacks' changes by 0.05 eV (14 and 10%). Faces of nearly the same energy can have very different barriers, and the search can miss a lower one. Between HfO₂, Hf₀.₅Zr₀.₅O₂ and ZrO₂ on one electrode, beyond the usual shift between those films, 30% of the barriers differed by over 0.25 eV (14% of their mean), and the worst by 2.5 eV, which can reverse the change on switching. So such a difference may come from the face that was found, and not from the film or electrode."], "members": [{"member": "HfO₂", "note": "Its cell has 79 Å², with an electrode strained by up to 5%. The film is reconstructed at the face that the polarisation points towards, which can move a barrier by several tenths of an eV.", "r²SCAN+rVV10": 1.18}, {"member": "Hf₀.₅Zr₀.₅O₂", "note": "Its cell has 79 Å², with an electrode strained by up to 5%. The film is reconstructed at the face that the polarisation points towards, which can move a barrier by several tenths of an eV.", "r²SCAN+rVV10": 1.15}, {"member": "ZrO₂", "note": "Its cell has 80 Å², with an electrode strained by up to 4%. The film is reconstructed at the face that the polarisation points towards, which can move a barrier by several tenths of an eV.", "r²SCAN+rVV10": 1.12}]}, {"quantity": "the top electrode's electron barrier with the polarisation pointing away from it, less that with it pointing towards it, in eV", "methods_and_checks": ["Each is a shorted, periodic stack at 0 K, relaxed in r²SCAN+rVV10 in VASP from one domain, with interfaces that the learned potential PET-MAD proposed. The other methods are single points on that structure. The electrodes are strained onto the film, by amounts and in cells that can differ between members. An alloy is one ordered arrangement. A stack with an electrode of pure Fe, Co or Ni has collinear spin, and any other has no spin, even if it's magnetic. A barrier is the distance from the Fermi level to the film's band edge, extrapolated to its outermost cations along the straight line of the electrostatic potential at its middle's atoms, whose slope is the field. In a polar (001) fluorite that line is fitted with a tail from each face, which falls to 31% a plane, so its field is the one that the middle would have without the faces' distortions. A cubic electrode on a perovskite starts from one registry in both polarities, and otherwise each polarity has its own lowest interfaces. A change in their bonding can outweigh the imperfect screening, and reverse the sign. The barriers' changes on switching also miss our mark. Eight are a mean of 0.7 eV (130%) from measured ones, which is worse than guessing no change. SrRuO₃'s screening length on BaTiO₃ is 2.1 and 3.4 times two measured ones. An electrode twice as thick moved two stacks' changes by 0.05 eV (14 and 10%). Faces of nearly the same energy can have very different barriers, and the search can miss a lower one. Between HfO₂, Hf₀.₅Zr₀.₅O₂ and ZrO₂ on one electrode, beyond the usual shift between those films, 30% of the barriers differed by over 0.25 eV (14% of their mean), and the worst by 2.5 eV, which can reverse the change on switching. So such a difference may come from the face that was found, and not from the film or electrode."], "members": [{"member": "HfO₂", "note": "Its cell has 79 Å², with an electrode strained by up to 5%. The film is reconstructed at the face that the polarisation points towards, which can move a barrier by several tenths of an eV.", "r²SCAN+rVV10": -1.14, "PBEsol": -1.09, "LDA": -1.06, "RPBE": -1.11, "TASK": -1.23}, {"member": "Hf₀.₅Zr₀.₅O₂", "note": "Its cell has 79 Å², with an electrode strained by up to 5%. The film is reconstructed at the face that the polarisation points towards, which can move a barrier by several tenths of an eV.", "r²SCAN+rVV10": -0.8, "PBEsol": -0.76, "LDA": -0.75, "RPBE": -0.78, "TASK": -0.86}, {"member": "ZrO₂", "note": "Its cell has 80 Å², with an electrode strained by up to 4%. The film is reconstructed at the face that the polarisation points towards, which can move a barrier by several tenths of an eV."}]}, {"quantity": "the top electrode's effective screening length, in Å", "methods_and_checks": ["Each is a shorted, periodic stack at 0 K, relaxed in r²SCAN+rVV10 in VASP from one domain, with interfaces that the learned potential PET-MAD proposed. The other methods are single points on that structure. The electrodes are strained onto the film, by amounts and in cells that can differ between members. An alloy is one ordered arrangement. A stack with an electrode of pure Fe, Co or Ni has collinear spin, and any other has no spin, even if it's magnetic. A barrier is the distance from the Fermi level to the film's band edge, extrapolated to its outermost cations along the straight line of the electrostatic potential at its middle's atoms, whose slope is the field. In a polar (001) fluorite that line is fitted with a tail from each face, which falls to 31% a plane, so its field is the one that the middle would have without the faces' distortions. The effective screening length is ε₀ times the barrier's change on switching, over the displacement field's. A cubic electrode on a perovskite starts from one registry in both polarities, and otherwise each polarity has its own lowest interfaces. A change in their bonding can outweigh the imperfect screening, and reverse the sign. The barriers' changes on switching also miss our mark. Eight are a mean of 0.7 eV (130%) from measured ones, which is worse than guessing no change. SrRuO₃'s screening length on BaTiO₃ is 2.1 and 3.4 times two measured ones. An electrode twice as thick moved two stacks' changes by 0.05 eV (14 and 10%). Faces of nearly the same energy can have very different barriers, and the search can miss a lower one. Between HfO₂, Hf₀.₅Zr₀.₅O₂ and ZrO₂ on one electrode, beyond the usual shift between those films, 30% of the barriers differed by over 0.25 eV (14% of their mean), and the worst by 2.5 eV, which can reverse the change on switching. So such a difference may come from the face that was found, and not from the film or electrode."], "members": [{"member": "HfO₂", "note": "Its cell has 79 Å², with an electrode strained by up to 5%. The film is reconstructed at the face that the polarisation points towards, which can move a barrier by several tenths of an eV.", "r²SCAN+rVV10": -0.075}, {"member": "Hf₀.₅Zr₀.₅O₂", "note": "Its cell has 79 Å², with an electrode strained by up to 5%. The film is reconstructed at the face that the polarisation points towards, which can move a barrier by several tenths of an eV.", "r²SCAN+rVV10": -0.054}, {"member": "ZrO₂", "note": "Its cell has 80 Å², with an electrode strained by up to 4%. The film is reconstructed at the face that the polarisation points towards, which can move a barrier by several tenths of an eV."}]}, {"quantity": "the field along the polarisation, in MV/cm", "methods_and_checks": ["Each is a shorted, periodic stack at 0 K, relaxed in r²SCAN+rVV10 in VASP from one domain, with interfaces that the learned potential PET-MAD proposed. The other methods are single points on that structure. The electrodes are strained onto the film, by amounts and in cells that can differ between members. An alloy is one ordered arrangement. A stack with an electrode of pure Fe, Co or Ni has collinear spin, and any other has no spin, even if it's magnetic. A barrier is the distance from the Fermi level to the film's band edge, extrapolated to its outermost cations along the straight line of the electrostatic potential at its middle's atoms, whose slope is the field. In a polar (001) fluorite that line is fitted with a tail from each face, which falls to 31% a plane, so its field is the one that the middle would have without the faces' distortions. A cubic electrode on a perovskite starts from one registry in both polarities, and otherwise each polarity has its own lowest interfaces. A change in their bonding can outweigh the imperfect screening, and reverse the sign. The barriers' changes on switching also miss our mark. Eight are a mean of 0.7 eV (130%) from measured ones, which is worse than guessing no change. SrRuO₃'s screening length on BaTiO₃ is 2.1 and 3.4 times two measured ones. An electrode twice as thick moved two stacks' changes by 0.05 eV (14 and 10%). Faces of nearly the same energy can have very different barriers, and the search can miss a lower one. Between HfO₂, Hf₀.₅Zr₀.₅O₂ and ZrO₂ on one electrode, beyond the usual shift between those films, 30% of the barriers differed by over 0.25 eV (14% of their mean), and the worst by 2.5 eV, which can reverse the change on switching. So such a difference may come from the face that was found, and not from the film or electrode."], "members": [{"member": "HfO₂", "note": "Its cell has 79 Å², with an electrode strained by up to 5%. The film is reconstructed at the face that the polarisation points towards, which can move a barrier by several tenths of an eV.", "r²SCAN+rVV10": 6.56, "PBEsol": 6.24, "LDA": 6.1, "RPBE": 6.39, "TASK": 7.07}, {"member": "Hf₀.₅Zr₀.₅O₂", "note": "Its cell has 79 Å², with an electrode strained by up to 5%. The film is reconstructed at the face that the polarisation points towards, which can move a barrier by several tenths of an eV.", "r²SCAN+rVV10": 4.54, "PBEsol": 4.31, "LDA": 4.29, "RPBE": 4.43, "TASK": 4.93}, {"member": "ZrO₂", "note": "Its cell has 80 Å², with an electrode strained by up to 4%. The film is reconstructed at the face that the polarisation points towards, which can move a barrier by several tenths of an eV."}]}]}